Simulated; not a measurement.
{"formula": "Ba2Ir2Ga", "space_group": "C2/c", "property": "orbital make-up of the electronic states", "method": {"name": "r²SCAN, with Löwdin's projections of the states", "program": "our DFT code", "known_error": "In our tests on 61 crystals, our DFT code and VASP agreed within 0.05 eV on a centre and 1 point on a share nine times in ten, but another choice of orbitals often changes a share by 10 to 60% of itself, and typically moves a centre by 0.1 eV, or by 0.3 for an early metal's d and 0.7 for a metal's p."}, "notes": ["Our DFT code projects the states on free atoms' orbitals, made orthogonal by Löwdin's method, and our own script averages over energy, so counts and shares are approximate.", "A shell's centre is the mean energy of the middle 80% of its filled states, over all its element's atoms, and its marks are the means around their 10% and 90% points. Its count includes its share of the bonds, so a formally empty shell has one too.", "Energies are from the Fermi level, and states are counted down to −12 eV, or −17 for Ba 5p, Ga 4s and Ga 4p. A shell may have gaps between its marks, so its centre is a mean and needn't be a level. Weight in a distant band can pull a mark far out, and the centre too.", "Densities of states are of both spins, and are converged to about 5%, except beside narrow peaks and in dips. Those at the Fermi level are averaged over about 0.1 eV, so beside a steep edge they take in its tail.", "The rest of the states lies in shells that aren't named, such as most elements' outer s, or in no orbital, as between the atoms. Most metals' empty p shells aren't projected on, so their neighbours' counts and shares take in part of that weight.", "The empty d shell of Ba is projected on for the shares, and not for the counts.", "The d shell of Ba is wide enough to take in part of the neighbours' states, so its weight at the Fermi level can be too high.", "These states are calculated without spin–orbit coupling, which would split Ba 5p and Ir 5d."], "structure": {"cell": {"a": 10.136, "b": 6.447, "c": 7.836, "beta": 101.52}, "sites": [["Ba", "8f", 0.146, 0.1367, 0.1372], ["Ir", "8f", 0.1401, 0.3521, 0.5106], ["Ga", "4e", 0, 0.5666, 0.25]], "relaxed_in": "r²SCAN", "starting_structure": "a calculated one from the Alexandria database"}, "values": {"filled_shells": {"Ba 5p": {"electrons_per_atom": 5.9, "centre_eV": -13.54, "lower_mark_eV": -14.2, "upper_mark_eV": -12.7}, "Ir 5d": {"electrons_per_atom": 8.4, "centre_eV": -2.1, "lower_mark_eV": -3.5, "upper_mark_eV": -0.9}, "Ga 4s": {"electrons_per_atom": 1.5, "centre_eV": -6.41, "lower_mark_eV": -7.4, "upper_mark_eV": -2.1}, "Ga 4p": {"electrons_per_atom": 2.4, "centre_eV": -2.72, "lower_mark_eV": -6.7, "upper_mark_eV": -0.7}}, "states_at_the_fermi_level_per_eV_per_atom": 0.45, "mean_states_per_eV_per_atom_in_ranges_from_the_fermi_level": {"−1.5 to 0 eV": 0.78, "−0.3 to 0 eV": 0.39, "0 to 0.3 eV": 0.46, "0 to 1.5 eV": 0.56}, "shares_at_the_fermi_level_percent": {"Ir 5d": 33, "Ga 4p": 24, "Ba 5d": 22, "Ga 4s": 2, "the rest": 19}, "states_at_the_fermi_level_per_eV_per_atom_of_its_element": {"Ba 5d": 0.25, "Ir 5d": 0.37, "Ga 4s": 0.055, "Ga 4p": 0.54}}, "ground_state": {"method": "r²SCAN", "program": "our DFT code", "energy_above_hull_meV_per_atom": 75, "magnetic_order": "none"}, "notes_on_the_results": {"notes": ["Within 1.5 eV of the Fermi level the density of states, per eV and atom and averaged over about 0.1 eV, is highest (1.67) at the lower end of that range. Within 1.5 eV of the Fermi level it is lowest (0.33) at +0.85 eV."]}, "run_times": {"this_property": ["Our DFT code, r²SCAN single point with density of states, 2 runs (10 atoms, 245 k-points, 1,296-point k-mesh for the density of states): 41 to 45 s each on 16 vCPUs (AMD EPYC).", "Of these, the runs added for the analysis of the shells (methods run: r²SCAN) used 11 vCPU-minutes.", "Of these, the runs added for the analysis of the Fermi level (methods run: r²SCAN) used 12 vCPU-minutes.", "A calculation may also rest on runs that weren't added for it."]}}